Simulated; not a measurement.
{"formula": "KCu2H3S2O10", "space_group": "C2/m", "property": "orbital make-up of the electronic states", "method": {"name": "r²SCAN+U (U = 3 eV on Cu), with Löwdin's projections of the states", "program": "our DFT code", "known_error": "In our tests on eleven compounds of Cr to Ni, VASP's U, which acts on other orbitals than our DFT code's, gave the d states 1 to 9 points more of the valence edge, in one made the lowest empty state another band's, and moved the d states' centre up by up to 0.4 eV and the anion's p down by up to 0.6 in the five where those were compared, while another choice of orbitals often changes a share by 10 to 60% of itself."}, "notes": ["Our DFT code projects the states on free atoms' orbitals, made orthogonal by Löwdin's method, and our own script averages over energy, so counts and shares are approximate.", "A shell's centre is the mean energy of the middle 80% of its filled states, over all its element's atoms, and its marks are the means around their 10% and 90% points. Its count includes its share of the bonds, so a formally empty shell has one too.", "What a shell has below the lowest energy that is counted, as in the 2s bands of N, O and F, is left out, so its count can be short.", "Energies are from the valence-band top, and states are counted down to −12 eV, or −17 for K 3p. A shell may have gaps between its marks, so its centre is a mean and needn't be a level. Weight in a distant band can pull a mark far out, and the centre too.", "The U lowers the filled states of the shell that it acts on and raises the empty ones, so these figures depend on its size.", "The shares of the highest filled and the lowest empty state are means over any states that are degenerate with them. Those within 0.3 eV can differ, since a flatter band nearby can outweigh that state.", "The rest of the states lies in shells that aren't named, such as most elements' outer s, or in no orbital, as between the atoms. Most metals' empty p shells aren't projected on, so their neighbours' counts and shares take in part of that weight.", "The remaining notes are on the crystal's structure and ground state.", "In our tests on ten oxides and oxychlorides of divalent Cu, the gap in r²SCAN with a U missed measured ones by 0.4 eV on average, and was from 1.0 too narrow to 0.4 too wide.", "r²SCAN+U can choose the wrong magnetic order, or give one to a crystal that really has none."], "caution": "The crystal's structure or ground state is in some doubt; see the notes after the results.", "values": {"filled_shells": {"K 3p": {"electrons_per_atom": 6.0, "centre_eV": -10.66, "lower_mark_eV": -10.8, "upper_mark_eV": -10.3}, "Cu 3d": {"electrons_per_atom": 9.2, "centre_eV": -3.17, "lower_mark_eV": -5.5, "upper_mark_eV": -1.3}, "H 1s": {"electrons_per_atom": 0.3, "centre_eV": -7.27, "lower_mark_eV": -8.3, "upper_mark_eV": -4.4}, "S 3p": {"electrons_per_atom": 1.2, "centre_eV": -6.19, "lower_mark_eV": -7.4, "upper_mark_eV": -3.1}, "O 2p": {"electrons_per_atom": 5.0, "centre_eV": -3.26, "lower_mark_eV": -7.4, "upper_mark_eV": -0.4}}, "shares_within_0.3_eV_of_the_valence_band_top_percent": {"O 2p": 83, "Cu 3d": 15, "the rest": 2}, "shares_within_0.3_eV_of_the_conduction_band_bottom_percent": {"Cu 3d": 71, "O 2p": 24, "S 3p": 1, "the rest": 5}, "shares_of_the_highest_filled_state_percent": {"O 2p": 79, "Cu 3d": 20, "the rest": 1}, "shares_of_the_lowest_empty_state_percent": {"Cu 3d": 72, "O 2p": 23, "S 3p": 1, "the rest": 5}}, "structure": {"cell": {"a": 8.933, "b": 6.257, "c": 7.679, "beta": 117.8}, "sites": [["K", "2a", 0, 0, 0], ["Cu", "4f", 0.25, 0.25, 0.5], ["H", "2c", 0, 0, 0.5], ["H", "4i", 0.2007, 0, 0.7159], ["S", "4i", 0.4206, 0, 0.212], ["O", "4i", 0.153, 0, 0.5725], ["O", "4i", 0.3135, 0, 1], ["O", "4i", 0.3167, 0, 0.3163], ["O", "8j", 0.03, 0.3044, 0.2702]], "relaxed_in": "r²SCAN+U (U = 3 eV on Cu)", "starting_structure": "a calculated one from the Materials Cloud three-dimensional crystals database, as copied in the data set Massive Atomic Diversity"}, "ground_state": {"method": "r²SCAN+U", "program": "our DFT code", "energy_above_hull_meV_per_atom": 0, "magnetic_order": "antiferromagnetic"}, "notes_on_the_results": {"notes": ["The highest energy at which K 3p holds most of the states is −10.57 eV, and the next band begins 0.80 eV above that.", "The remaining notes are on the crystal's structure and ground state.", "The electrons with a U may settle in several states, and this is the lowest that a search found in this cell."]}, "run_times": {"this_property": ["Our DFT code, r²SCAN+U single point with density of states (18 atoms, 6×6×6 k-mesh, 12×12×12 k-mesh for the density of states, spin-polarised): 3.0 min on 16 vCPUs (AMD EPYC)."]}}